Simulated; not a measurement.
{"formula": "BaReO4F", "space_group": "C2/m", "property": "relaxed structure and formation energy", "method": {"name": "r²SCAN", "program": "dft", "known_error": "On oxides and halides in our tests, it missed measured formation enthalpies by 0.07 eV per atom and volumes by 1% on average. Its competing phases and elements may have used any of our builds. Put on one zero, their energies agreed within 0.13 meV per atom in nine of ten, but about one magnetic run in fifty ended in another state."}, "notes": ["The values with spin–orbit coupling rest on a further run, with no atom moved. All the others leave it out.", "The hull is built from a list of measured and predicted phases of these elements, in the same method. Most of those were relaxed by a learned potential and then loosely by DFT, which in a few left the potential's cell as it was.", "In our tests the cohesive energies of 22 transition metals missed by 0.4 eV per atom on average, and a compound carries its elements' errors in proportion.", "A label such as O1 counts that element's sites, in the structure's order.", "The formation energy is relative to bcc Ba, hcp Re, O₂ molecules and F₂ molecules.", "Our list of phases has no other structure of this formula, so none was compared.", "The gap in r²SCAN is typically 20 to 30% too narrow, by our tests."], "caution": "Some of these results are doubtful; see the notes after them.", "values": {"formation_energy_eV_per_atom": -2.549, "energy_above_hull_meV_per_atom": 80, "cohesive_energy_eV_per_atom": 5.67, "band_gap_eV": 4.4, "gap_is_direct": true, "least_direct_gap_eV": 4.4, "density_g_per_cm3": 4.69, "volume_Å3_per_atom": 20.57, "magnetic_order": "none", "formation_energy_with_spin_orbit_eV_per_atom": -2.539, "band_gap_with_spin_orbit_eV": 4.35, "least_direct_gap_with_spin_orbit_eV": 4.35, "dimensions_of_bonding": 3, "is_polar": false, "nearest_neighbours_Å": {"Re–O": 1.72, "Re–F": 2.5, "Ba–F": 2.51}, "neighbours": {"Ba": "2 F at 2.51 and 2.58 Å and 6 O (4 at 2.75 to 2.77 and 2 at 3.10 Å)", "Re": "4 O (1 at 1.72, 1 at 1.73 and 2 at 1.74 Å) and 1 F at 2.50 Å [ReO₄ tetrahedron, angles 103 to 115°]", "O1": "1 Re at 1.73 Å and 1 Ba at 2.77 Å", "O2": "1 Re at 1.72 Å and 1 Ba at 2.76 Å", "O3": "1 Re at 1.74 Å and 2 Ba at 2.75 and 3.10 Å", "F": "1 Re at 2.50 Å and 2 Ba at 2.51 and 2.58 Å"}, "shortest_distances_of_other_pairs_Å": {"Ba–Re": 3.66}, "lowest_mixture_of_other_formulas": [{"formula": "BaRe2O8", "space_group": "P31m", "share_of_atoms": 0.786, "formation_energy_eV_per_atom": -2.205, "structure_is_by_analogy": true}, {"formula": "BaF2", "space_group": "Fm-3m", "share_of_atoms": 0.214, "formation_energy_eV_per_atom": -4.183, "structure_is_from": "the Materials Project"}], "energy_above_that_mixture_meV_per_atom": 80}, "structure": {"cell": {"a": 9.132, "b": 8.376, "c": 7.603, "beta": 98.02}, "sites": [["Ba", "4i", 0.1923, 0, 0.165], ["Re", "4i", 0.3336, 0, 0.7373], ["O", "4i", 0.2244, 0, 0.5322], ["O", "4i", 0.4869, 0, 0.3087], ["O", "8j", 0.1753, 0.3274, 0.1371], ["F", "4i", 0.0824, 0, 0.8336]], "relaxed_in": "r²SCAN", "before_relaxation": {"source": "a calculated one from the Alexandria database", "space_group": "C2/m", "cell": {"a": 10.629, "b": 8.445, "c": 7.756, "beta": 105.77}, "sites": [["Ba", "4i", 0.1935, 0, 0.1258], ["Re", "4i", 0.3545, 0, 0.7364], ["O", "4i", 0.2804, 0, 0.5059], ["O", "4i", 0.4757, 0, 0.2259], ["O", "8j", 0.192, 0.3317, 0.1619], ["F", "4i", 0.0284, 0, 0.828]]}}, "notes_on_the_results": {"notes": ["DFT reaches this structure both by itself and after a learned potential has taken the relaxation's first steps. No distortion of lower symmetry was looked for, except any that an order of spins or orbitals brings, so the crystal may be unstable against one.", "The crystal's relaxation moved far from the starting structure.", "Through its 6 O and 2 F, Ba shares a face with 1 Re, edges with 3 Ba, and corners with 5 Re. Through its 4 O and 1 F, Re shares a face with 1 Ba, and corners with 5 Ba.", "No moments survive from a start with parallel spins.", "The band gap is direct, at the zone-boundary point k = (0, 0, 0.5). The valence bands are as high at a point near k = (0.25, 0, −0.33), to within 0.01 eV. Here k is in the reciprocal axes of the conventional cell."]}, "run_times": {"relaxation_and_ground_state": ["The learned potential PET-MAD, first guess at the structure, which DFT may not use (14 atoms): 11 s on 4 vCPUs (Intel Xeon).", "r²SCAN single point, 3 runs (14 atoms): from 10 s (24 k-points) to 25 s (30 k-points, spin-polarised) on 4 vCPUs (Intel Xeon), summing to 53 s.", "r²SCAN single point (14 atoms, 147 k-points): 5 s on 16 vCPUs (Intel Xeon).", "r²SCAN relaxation, 4 runs (14 atoms): from 5 s (32 k-points, 2 steps) to 36 s (32 k-points, 14 steps) on 16 vCPUs (Intel Xeon), summing to 67 s.", "r²SCAN relaxation (14 atoms, 18 k-points, 6 steps): 23 s on 4 vCPUs (Intel Xeon).", "r²SCAN single point with band energies (14 atoms, 32 k-points, bands at 78 k-points): 12 s on 16 vCPUs (Intel Xeon).", "r²SCAN single point with band energies, 2 runs (14 atoms, 32 k-points): 16 s (bands at 17 k-points) and 26 s (bands at 36 k-points) on 4 vCPUs (Intel Xeon).", "r²SCAN+SOC single point with band energies (14 atoms, 24 k-points, bands at 10 k-points): 13 s on 16 vCPUs (Intel Xeon).", "Together these used 34 vCPU-minutes."]}}